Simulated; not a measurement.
{"film": "amorphous In–Zn oxide (In:Zn = 1:5)", "defect": "one H in an oxygen vacancy", "method": "Plane-wave PAW DFT in VASP 6.6.1, with the potentials In_d, Ga_d_GW, Zn, O and H, at 450 eV, in a periodic amorphous cell of about 72 metal atoms, made self-consistent at the one k-point (¼, ¼, ¼). Each run begins with a rough one in PBEsol, which in a charged cell gives a BRMIX warning, as it starts from neutral atoms. Every run is a single point at a structure that r²SCAN relaxed in our DFT code, in a cell that a learned potential had quenched. A defect's structure is a minimum from a search about one site. It needn't be the lowest there, nor its charge the stable one. The cell has one defect for about 100 O, and a uniform background cancels any charge. Its O are matched to the perfect film's by the least movement, which also names any vacant site, and a distance from the defect is from the nearest of that site and its H. r²SCAN and LAK are meta-GGAs, and HSE06 is a screened hybrid. A quadrupole coupling, as NMR sees it, is C_Q = eQV_zz/h, where V_zz is the largest principal value in size of the electric field gradient at the nucleus, with the atoms at rest and no spin. η is that tensor's asymmetry, from 0 to 1, and near 1 the sign of C_Q means little. Q is 2.85783 for ²H, −25.58 for ¹⁷O, 772 for ¹¹⁵In, 107 for ⁷¹Ga and 122 for ⁶⁷Zn, in mb (Pyykkö, Mol. Phys. 116, 1328, 2018), the last good to 8%. The cores are frozen, so their polarisation is left out. The atoms described are any H, any hydroxyl's O, the nearest metal to any H on metal and, where electrons are trapped, the nearby metal or pair of metals whose spheres gain most s electrons in r²SCAN. Beside an H, those must also match the metals that hold the electrons in our DFT code. If that leaves no O or no metal, the most changed one is added, which is that within 4 Å whose 1s level the defect moves most, up or down. In, Ga and Zn count as bonded to O within 2.65, 2.35 and 2.5 Å, and to H within 2.45, 2.2 and 2.25, and H to O within 1.3.", "film's_making": "The film is modelled by 6 cubic, periodic and stoichiometric cells of 150 atoms, with no surface and no hydrogen of their own. A learned potential cooled each from a melt, at 30 K/ps from 1,900 to 700 K, at no pressure. Most compositions were cooled more slowly, but those like this one then tend to crystallise. 2 more of this film's cells were dropped for beginning to crystallise. r²SCAN relaxed the cells to zero pressure, though a cube keeps a shear stress of about 1 GPa, and aged them: it put a vacancy (neutral, and +2) or a proton at each O, or a hydride beside each metal atom, relaxed, undid that and relaxed again, and kept any form that was over 0.04 eV lower with no O–O or metal–metal bond. A wider search can still find lower ones. A sputtered or ALD film isn't made so, and its structure may differ.", "known_errors": "Against PySCF's r²SCAN with all electrons in 11 small molecules, the gradients at In, Ga and Zn were on average 10 to 12% too small with the usual potentials, and 2 to 4% with semicore ones, which free the next s and p shells. With either they were about 4% too small at O, and 3% too large at H. In four cells of amorphous InGaZnO₄, semicore potentials raised In's by 10%, Ga's by 9% and Zn's by 4%. No value here is corrected for that. In five defects' cells with the usual potentials, a cutoff of 600 eV or four k-points moved an element's in r²SCAN by under 1% on average. No larger cell was tried, and no second code has repeated a film.", "lab_check": "Against seven measured couplings of Zn, Ga and O in crystalline oxides and hydroxides, r²SCAN's median miss was 20%, which misses our bar of 15%, LAK's 20% and HSE06's 18%. r²SCAN's were 20 to 26% too small at three Ga, 43% at the one Zn, and up to 17% too large at three O. With semicore potentials, which we tried afterwards, its median miss was 18%. We found none at In or H, or in a film.", "series": "Quadrupole couplings: single H atoms in oxygen vacancies in amorphous In–Zn oxide (In:Zn = 1:5)", "cell": {"name": "cell 6, site 99", "atoms_with_no_defect": "In12 Zn60 O78", "side_Å": 12.22, "film's_density_g/cm³": 5.92}, "charge": "+1", "hydrogen_is": "H on metal", "metals_about_the_vacant_site_in_the_perfect_film": "InZn3", "atoms_within_4_Å_of_the_defect_or_described_below,_by_their_numbers_in_this_cell,_xyz_in_Å": "the vacant site: -0.88 0.10 -0.71; H 149: 0.00 0.00 0.00; Zn 55: 0.85 -1.19 -0.66; Zn 22: 0.52 1.60 -0.40; O 106: -1.27 2.32 -0.61; O 129: -0.30 -1.55 -2.25; Zn 16: -2.28 -1.41 -1.90; In 10: -2.99 1.22 -0.48; O 145: 0.86 1.86 1.49; Zn 33: -1.01 1.54 2.13; O 98: -2.59 0.52 1.50; O 124: 2.57 -0.39 -1.56; Zn 36: 1.05 -0.15 -3.06; O 104: -3.05 -2.06 -0.26; O 148: 1.83 -2.61 0.14; O 108: -3.80 0.13 -2.08; Zn 54: 2.35 0.82 2.14; O 130: 0.39 1.67 -3.36; O 77: -0.67 -2.47 2.26; Zn 26: -1.06 3.12 -2.34; Zn 19: 1.29 -2.49 2.05; O 134: 1.98 2.59 -1.28; O 88: 1.80 -0.85 2.93; In 7: -2.67 -1.84 1.97; O 96: 3.70 0.50 0.78; O 137: -2.36 2.40 -3.54; O 114: -2.59 -1.68 -3.81", "nuclei": [{"nucleus": "²H of atom 149", "is": "an H on metal", "neighbours_(and_how_many_O_each_metal_has)": "Zn at 1.61 Å (3 O), Zn at 1.73 Å (3 O); nearest O at 2.54 and 2.71 Å", "C_Q_MHz": {"r²SCAN": 0.061, "LAK": 0.063, "HSE06": 0.062}, "η": {"r²SCAN": 0.54, "LAK": 0.52, "HSE06": 0.55}}, {"nucleus": "¹⁷O of atom 130", "is": "the most changed O within 4 Å", "neighbours_(and_how_many_O_each_metal_has)": "Zn at 1.95 Å (4 O), Zn at 1.95 Å (4 O), Zn at 2.03 Å (5 O), Zn at 2.29 Å (4 O)", "from_the_defect_Å": 3.33, "in_the_perfect_film": "Zn at 1.88 Å (4 O), Zn at 1.90 Å (4 O), Zn at 1.94 Å (4 O)", "moved_from_there_Å": 0.68, "in_the_perfect_film_in_r²SCAN": {"C_Q_MHz": -2.72, "η": 0.94}, "C_Q_MHz": {"r²SCAN": -3.52, "LAK": -3.43, "HSE06": -3.6}, "η": {"r²SCAN": 0.7, "LAK": 0.66, "HSE06": 0.7}}, {"nucleus": "⁶⁷Zn of atom 55", "is": "the nearest metal to an H on metal", "neighbours": "O at 1.90, 1.99 and 2.10 Å; H at 1.61 Å; nearest metal Zn at 2.63 Å", "from_the_defect_Å": 1.61, "in_the_perfect_film": "O at 1.89, 1.96 and 1.97 Å; nearest metal Zn at 2.74 Å", "moved_from_there_Å": 1.1, "in_the_perfect_film_in_r²SCAN": {"C_Q_MHz": 44.6, "η": 0.52}, "C_Q_MHz": {"r²SCAN": -22.9, "LAK": -23.3, "HSE06": -24.1}, "η": {"r²SCAN": 0.96, "LAK": 0.96, "HSE06": 0.92}}], "other_atoms_within_4_Å": {"columns": "the atom (and its neighbours), its distance from the defect in Å, C_Q in MHz in the perfect film in r²SCAN, the same here in r²SCAN, LAK and HSE06, and η here in r²SCAN", "rows": ["Zn 22 (3 O and 1 H, was 4 O) 1.73 15.2 14.1 14.3 14.0 0.44", "O 106 (InZn2, was InZn3) 2.26 2.27 -3.76 -3.53 -3.99 0.61", "O 129 (Zn4) 2.33 3.12 -2.31 -2.18 -2.42 0.62", "Zn 16 (4 O, was 5 O) 2.38 -19.8 34.4 35.1 34.8 0.60", "In 10 (4 O, was 5 O) 2.40 129 -147 -146 -157 0.79", "O 145 (InZn3) 2.54 -1.77 -1.61 -1.47 -1.74 0.67", "Zn 33 (4 O) 2.82 20.7 17.1 17.5 -17.5 0.97", "O 98 (In2Zn2) 2.83 1.70 1.57 1.39 1.67 0.48", "O 124 (In2Zn3, was In2Zn) 3.03 4.84 3.87 3.76 4.03 0.46", "Zn 36 (4 O, was 3 O) 3.05 50.7 -24.2 -24.6 -25.3 0.69", "O 104 (InZn3) 3.10 2.76 -3.05 -2.87 -3.23 0.86", "O 148 (InZn3) 3.19 2.77 1.69 1.69 1.70 0.93", "O 108 (In2Zn2) 3.23 4.50 4.32 4.11 4.50 0.93", "Zn 54 (4 O) 3.29 12.2 12.4 12.7 12.8 0.43", "O 77 (InZn3) 3.41 2.08 3.07 2.88 3.16 0.66", "Zn 26 (4 O) 3.44 -12.3 29.3 30.0 29.9 0.29", "Zn 19 (4 O) 3.47 -24.3 -14.2 -14.4 -14.8 0.28", "O 134 (InZn3) 3.50 2.28 2.16 2.07 2.25 0.72", "O 88 (Zn4) 3.54 2.19 2.01 1.90 -2.06 0.97", "In 7 (6 O) 3.76 -165 -236 -235 -249 0.29", "O 96 (In2Zn2) 3.81 -2.49 -2.21 -2.12 -2.31 0.93", "O 137 (InZn3) 3.94 3.53 2.80 2.63 2.93 0.94", "O 114 (In2Zn2) 3.96 -2.45 3.05 2.97 3.15 0.31"]}, "run_times": ["r²SCAN ground state, with core levels and field gradients, in VASP, 2 runs (150 atoms): 439 to 516 s each on 16 vCPUs (AMD EPYC).", "LAK ground state, with core levels and field gradients, in VASP (150 atoms): 407 s on 16 vCPUs (Intel Xeon).", "HSE06 ground state, with core levels and field gradients, in VASP (150 atoms): 1,606 s on 16 vCPUs (AMD EPYC)."]}